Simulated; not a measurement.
{"series": "Core levels of the products of the adsorption of H2S on AlN(10-10)", "what_changes": "how the surface is ended", "about": "These values are gathered from the members' own records, and the series may have further members that aren't given here. A pair of members is compared in the methods that have both. The methods disagree on it if two put it in opposite orders, each by more than any stated margin, and it's otherwise too close to tell if one is within that margin. Signs are counted likewise. A percentage is null where the mean size is within the margin. Agreement between methods doesn't show that they're right.", "quantities": [{"quantity": "S 2p3/2 binding energy from the clean face's vacuum level, in eV", "methods_and_checks": ["Plane-wave PAW DFT in VASP 6.6.1, as the difference of total energies with and without a core hole, corrected on a surface for the hole's periodic images. Each functional takes the same structure, which r²SCAN+rVV10 in our DFT code relaxed, mostly from a learned potential's proposal. Each element's binding energies are tied to one measured line, so the functionals' agreement on their size shows little, and it's their changes between members that test them. The runs have a frozen core, and on our test molecules r²SCAN's 2p shifts of Al, Si, P and S were on average 6 to 7% larger than all-electron PySCF's, by up to 0.6 eV, and some metals' were off by as large a share or more. A small shift whose initial- and final-state parts nearly cancel can be off by a larger one. A member with unlike atoms of an element gives the sort that its note names. Unless the quantity names an element, that atom can be of another element from one member to the next, as the one that binds comes first. Outside metals each face has its own zero, its vacuum level, so a change of binding energy between faces includes that of their potentials, and spectra wouldn't show it as it stands. Members can differ in their site and coverage, and their own records have the known errors."], "members": [{"member": "bare AlN(10-10)", "note": "2p3/2 of S in SH, bonded to H, and to Al of the surface; its sort is unchecked against measurements", "r²SCAN": 166.68, "HSE06": 166.66, "PBEsol": 166.76}, {"member": "AlN(10-10), with one NH₂ on each top Al and one H on each top N", "note": "2p3/2 of S in SH (which has no bond to the surface), bonded to H; its sort is unchecked against measurements", "r²SCAN": 164.78, "HSE06": 164.74, "PBEsol": 164.91}], "agreement": {"margin": 0.1, "all methods": {"on_each_member's_sign": {"agree": 2, "disagree": 0}, "on_each_pair's_order": {"agree": 1, "disagree": 0}}, "HSE06 against r²SCAN": {"on_each_member's_sign": {"agree": 2, "disagree": 0}, "on_each_pair's_order": {"agree": 1, "disagree": 0}, "mean_difference": -0.03, "mean_absolute_difference_as_percent_of_the_mean_size": 0.0, "mean_absolute_difference_in_changes_between_members_as_percent_of_their_mean_size": 1.1}, "PBEsol against r²SCAN": {"on_each_member's_sign": {"agree": 2, "disagree": 0}, "on_each_pair's_order": {"agree": 1, "disagree": 0}, "mean_difference": 0.105, "mean_absolute_difference_as_percent_of_the_mean_size": 0.1, "mean_absolute_difference_in_changes_between_members_as_percent_of_their_mean_size": 2.6}}}, {"quantity": "shift from free H2S's S bonded to 2 H, in eV", "methods_and_checks": ["Plane-wave PAW DFT in VASP 6.6.1, as the difference of total energies with and without a core hole, corrected on a surface for the hole's periodic images. Each functional takes the same structure, which r²SCAN+rVV10 in our DFT code relaxed, mostly from a learned potential's proposal. Each element's binding energies are tied to one measured line, so the functionals' agreement on their size shows little, and it's their changes between members that test them. The runs have a frozen core, and on our test molecules r²SCAN's 2p shifts of Al, Si, P and S were on average 6 to 7% larger than all-electron PySCF's, by up to 0.6 eV, and some metals' were off by as large a share or more. A small shift whose initial- and final-state parts nearly cancel can be off by a larger one. A member with unlike atoms of an element gives the sort that its note names. Unless the quantity names an element, that atom can be of another element from one member to the next, as the one that binds comes first. Outside metals each face has its own zero, its vacuum level, so a change of binding energy between faces includes that of their potentials, and spectra wouldn't show it as it stands. Members can differ in their site and coverage, and their own records have the known errors."], "members": [{"member": "bare AlN(10-10)", "note": "2p3/2 of S in SH, bonded to H, and to Al of the surface; counted from free H2S's S bonded to 2 H; its sort is unchecked against measurements", "r²SCAN": -3.52, "HSE06": -3.55, "PBEsol": -3.44}, {"member": "AlN(10-10), with one NH₂ on each top Al and one H on each top N", "note": "2p3/2 of S in SH (which has no bond to the surface), bonded to H; counted from free H2S's S bonded to 2 H; its sort is unchecked against measurements", "r²SCAN": -5.42, "HSE06": -5.46, "PBEsol": -5.29}], "agreement": {"margin": 0.1, "all methods": {"on_each_member's_sign": {"agree": 2, "disagree": 0}, "on_each_pair's_order": {"agree": 1, "disagree": 0}}, "HSE06 against r²SCAN": {"on_each_member's_sign": {"agree": 2, "disagree": 0}, "on_each_pair's_order": {"agree": 1, "disagree": 0}, "mean_difference": -0.035, "mean_absolute_difference_as_percent_of_the_mean_size": 0.8, "mean_absolute_difference_in_changes_between_members_as_percent_of_their_mean_size": 0.5}, "PBEsol against r²SCAN": {"on_each_member's_sign": {"agree": 2, "disagree": 0}, "on_each_pair's_order": {"agree": 1, "disagree": 0}, "mean_difference": 0.105, "mean_absolute_difference_as_percent_of_the_mean_size": 2.3, "mean_absolute_difference_in_changes_between_members_as_percent_of_their_mean_size": 2.6}}}, {"quantity": "shift from the substrate's own line, of a surface atom that the species has changed, in eV", "methods_and_checks": ["Plane-wave PAW DFT in VASP 6.6.1, as the difference of total energies with and without a core hole, corrected on a surface for the hole's periodic images. Each functional takes the same structure, which r²SCAN+rVV10 in our DFT code relaxed, mostly from a learned potential's proposal. Each element's binding energies are tied to one measured line, so the functionals' agreement on their size shows little, and it's their changes between members that test them. The runs have a frozen core, and on our test molecules r²SCAN's 2p shifts of Al, Si, P and S were on average 6 to 7% larger than all-electron PySCF's, by up to 0.6 eV, and some metals' were off by as large a share or more. A small shift whose initial- and final-state parts nearly cancel can be off by a larger one. A member with unlike atoms of an element gives the sort that its note names. Unless the quantity names an element, that atom can be of another element from one member to the next, as the one that binds comes first. Outside metals each face has its own zero, its vacuum level, so a change of binding energy between faces includes that of their potentials, and spectra wouldn't show it as it stands. Members can differ in their site and coverage, and their own records have the known errors."], "members": [{"member": "bare AlN(10-10)", "note": "2p3/2 of surface Al bonded to 3 N, and to S of the species; its sort is unchecked against measurements", "r²SCAN": 0.52, "HSE06": 0.55, "PBEsol": 0.49}, {"member": "AlN(10-10), with one NH₂ on each top Al and one H on each top N", "note": "1s of surface N bonded to 3 H and Al; its sort is unchecked against measurements", "r²SCAN": 2.98, "HSE06": 2.97, "PBEsol": 2.76}], "agreement": {"margin": 0.1, "all methods": {"on_each_member's_sign": {"agree": 2, "disagree": 0}, "on_each_pair's_order": {"agree": 1, "disagree": 0}}, "HSE06 against r²SCAN": {"on_each_member's_sign": {"agree": 2, "disagree": 0}, "on_each_pair's_order": {"agree": 1, "disagree": 0}, "mean_difference": 0.01, "mean_absolute_difference_as_percent_of_the_mean_size": 1.1, "mean_absolute_difference_in_changes_between_members_as_percent_of_their_mean_size": 1.6}, "PBEsol against r²SCAN": {"on_each_member's_sign": {"agree": 2, "disagree": 0}, "on_each_pair's_order": {"agree": 1, "disagree": 0}, "mean_difference": -0.125, "mean_absolute_difference_as_percent_of_the_mean_size": 7.1, "mean_absolute_difference_in_changes_between_members_as_percent_of_their_mean_size": 7.7}}}]}